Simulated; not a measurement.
{"formula": "CuGeO3", "space_group": "R-3", "property": "phonon spectrum", "method": {"name": "harmonic phonons by finite displacements in r²SCAN", "program": "The DFT code for the forces and phonopy 4.13 for the interpolation, with our own scripts for the force constants and sums", "known_error": "In our tests of r²SCAN on magnetic insulators, mostly with a U, the highest optical frequency at Γ, without any longitudinal shift, was typically 1% from the measured one and at worst 35% (17 crystals), and the entropy, which lacks the spins' part, up to 22% too low (4)."}, "notes": ["The force constants are from frozen waves at 4 distinct wavevectors, on a superlattice that is at least 15 Å across.", "The LO–TO splitting is from Born charges and ε∞ found by perturbation theory with PBEsol+U, on the crystal as relaxed in PBEsol+U, with a U of 7 eV on Cu, so the longitudinal modes and the highest frequency are less sure than the rest.", "The optical frequencies at Γ are without the shift of the longitudinal modes.", "The sums over the modes are given whether or not the crystal survives to each temperature, and leave out anharmonicity, thermal expansion and the spins' part.", "An instability between the calculated wavevectors could be missed, as could a weak one to a uniform strain.", "The Debye temperature is that of a Debye spectrum with the same mean frequency, and can lie far from the usual one, which rests on the sound waves.", "The dispersion's lines are in the reciprocal axes of the conventional cell, and run from Γ up to the wave that doubles the primitive cell. A point with * is interpolated, which is least sure for the lowest branches, and can make a real mode imaginary. At ζ = 0 the longitudinal modes have their shift for that direction.", "Wavevectors q are in the reciprocal axes of the conventional cell. After ≡ comes the shortest equivalent one.", "The remaining notes are on the crystal's structure and ground state.", "r²SCAN can choose the wrong magnetic order, or give one to a crystal that really has none."], "caution": "The crystal's structure or ground state is in some doubt; see the notes after the results.", "structure": {"cell": {"a": 14.896, "c": 7.981}, "sites": [["Cu", "18f", 0.0098, 0.4101, 0.4479], ["Ge", "18f", 0.0412, 0.8207, 0.5356], ["O", "18f", 0.0104, 0.7073, 0.4226], ["O", "18f", 0.0469, 0.5474, 0.3734], ["O", "18f", 0.0732, 0.1826, 0.4002]], "relaxed_in": "r²SCAN", "starting_structure": "a calculated one from the Materials Cloud three-dimensional crystals database, as copied in the data set Massive Atomic Diversity"}, "values": {"has_imaginary_modes": false, "highest_frequency_cm-1": 874, "optical_frequencies_at_gamma_cm-1": [68, 73, 75, 75, 102, 102, 118, 122, 130, 130, 141, 143, 143, 145, 159, 159, 162, 162, 165, 165, 175, 180, 190, 190, 193, 199, 199, 216, 219, 229, 229, 237, 237, 252, 279, 280, 280, 291, 291, 303, 303, 312, 320, 320, 330, 350, 350, 358, 367, 369, 369, 428, 498, 498, 506, 522, 522, 538, 548, 548, 555, 555, 570, 574, 574, 575, 591, 591, 594, 727, 735, 735, 741, 744, 744, 764, 773, 773, 794, 831, 831, 842, 842, 852, 867, 867, 869], "highest_longitudinal_frequency_at_gamma_cm-1": 872, "frequencies_at_zone_boundary_cm-1": {"q = (0, 1/2, 1) ≡ (1/2, 1/2, 0)": [36, 50, 59, 69, 74, 79, 85, 100, 100, 112, 121, 126, 128, 131, 137, 141, 142, 147, 148, 161, 173, 174, 175, 177, 192, 195, 197, 203, 204, 212, 215, 218, 224, 227, 237, 240, 250, 260, 261, 270, 278, 290, 294, 305, 322, 329, 336, 340, 346, 350, 356, 365, 373, 374, 444, 464, 498, 523, 528, 534, 540, 545, 556, 556, 559, 560, 575, 575, 579, 584, 591, 606, 732, 734, 736, 743, 752, 753, 763, 766, 794, 801, 826, 839, 844, 854, 862, 864, 871, 874], "q = (0, 0, 3/2) ≡ (0, 1, 1/2)": [36, 60, 60, 77, 77, 86, 90, 109, 109, 118, 122, 122, 126, 130, 130, 149, 153, 153, 157, 157, 163, 163, 163, 166, 170, 192, 192, 207, 218, 224, 224, 234, 234, 240, 240, 249, 249, 253, 256, 259, 259, 288, 288, 301, 301, 302, 335, 345, 356, 356, 367, 370, 370, 373, 470, 470, 492, 513, 513, 541, 544, 544, 550, 550, 550, 557, 577, 577, 582, 596, 596, 605, 737, 737, 737, 747, 747, 759, 764, 770, 770, 794, 842, 842, 850, 850, 851, 862, 872, 872], "q = (1/2, 0, 1/2)": [40, 51, 61, 72, 75, 94, 94, 99, 100, 110, 113, 118, 125, 130, 132, 135, 137, 137, 156, 166, 167, 175, 178, 179, 188, 188, 196, 203, 206, 209, 215, 220, 227, 233, 237, 244, 250, 260, 266, 280, 285, 287, 298, 301, 304, 320, 329, 339, 347, 348, 357, 367, 371, 374, 462, 468, 482, 522, 533, 534, 535, 542, 548, 556, 560, 560, 575, 578, 579, 588, 592, 612, 731, 732, 739, 744, 744, 752, 763, 771, 794, 807, 821, 841, 844, 849, 860, 862, 869, 869]}, "dispersion_cm-1": {"(ζ, 0, 0)": {"ζ = 0": [0, 0, 0, 68, 73, 75, 75, 102, 103, 118, 122, 130, 130, 141, 143, 143, 145, 159, 159, 162, 163, 165, 165, 175, 180, 190, 190, 193, 199, 201, 216, 219, 229, 229, 237, 239, 252, 279, 280, 280, 291, 291, 303, 312, 314, 320, 320, 330, 350, 357, 358, 367, 369, 369, 428, 498, 498, 506, 522, 523, 538, 548, 555, 555, 570, 573, 574, 575, 577, 591, 591, 594, 727, 735, 741, 744, 744, 750, 764, 773, 794, 803, 831, 831, 842, 852, 867, 867, 869, 872], "ζ = 3/4*": [49, 50, 61, 66, 69, 76, 85, 98, 103, 115, 117, 121, 125, 130, 135, 141, 143, 149, 156, 165, 166, 172, 181, 182, 188, 192, 198, 204, 207, 211, 215, 220, 223, 225, 232, 238, 250, 253, 264, 280, 287, 289, 292, 298, 326, 327, 333, 337, 346, 353, 357, 367, 371, 374, 444, 464, 498, 523, 529, 531, 541, 548, 552, 558, 559, 565, 568, 577, 578, 586, 590, 607, 732, 735, 736, 745, 747, 753, 763, 766, 794, 801, 830, 834, 844, 855, 860, 866, 871, 873], "ζ = 3/2": [36, 50, 59, 69, 74, 79, 85, 100, 100, 112, 121, 126, 128, 131, 137, 141, 142, 147, 148, 161, 173, 174, 175, 177, 192, 195, 197, 203, 204, 212, 215, 218, 224, 227, 237, 240, 250, 260, 261, 270, 278, 290, 294, 305, 322, 329, 336, 340, 346, 350, 356, 365, 373, 374, 444, 464, 498, 523, 528, 534, 540, 545, 556, 556, 559, 560, 575, 575, 579, 584, 591, 606, 732, 734, 736, 743, 752, 753, 763, 766, 794, 801, 826, 839, 844, 854, 862, 864, 871, 874]}, "(ζ, ζ, 0)": {"ζ = 0": [0, 0, 0, 68, 73, 75, 75, 102, 103, 118, 122, 130, 130, 141, 143, 143, 145, 159, 159, 162, 163, 165, 165, 175, 180, 190, 190, 193, 199, 201, 216, 219, 229, 229, 237, 239, 252, 279, 280, 280, 291, 291, 303, 312, 314, 320, 320, 330, 350, 357, 358, 367, 369, 369, 428, 498, 498, 506, 522, 523, 538, 548, 555, 555, 570, 573, 574, 575, 577, 591, 591, 594, 727, 735, 741, 744, 744, 750, 764, 773, 794, 803, 831, 831, 842, 852, 867, 867, 869, 872], "ζ = 1/3*": [29, 43, 62, 64, 70, 72, 91, 96, 101, 114, 122, 125, 130, 131, 133, 141, 144, 147, 158, 162, 170, 171, 174, 180, 188, 191, 197, 200, 203, 211, 213, 219, 224, 225, 239, 242, 249, 262, 265, 272, 283, 294, 295, 304, 321, 329, 332, 337, 346, 351, 361, 364, 371, 374, 438, 473, 498, 523, 524, 530, 539, 547, 553, 557, 560, 566, 574, 576, 578, 585, 591, 604, 730, 734, 738, 743, 749, 753, 763, 768, 794, 801, 827, 836, 845, 853, 864, 864, 871, 873], "ζ = 1/2": [36, 50, 59, 69, 74, 79, 85, 100, 100, 112, 121, 126, 128, 131, 137, 141, 142, 147, 148, 161, 173, 174, 175, 177, 192, 195, 197, 203, 204, 212, 215, 218, 224, 227, 237, 240, 250, 260, 261, 270, 278, 290, 294, 305, 322, 329, 336, 340, 346, 350, 356, 365, 373, 374, 444, 464, 498, 523, 528, 534, 540, 545, 556, 556, 559, 560, 575, 575, 579, 584, 591, 606, 732, 734, 736, 743, 752, 753, 763, 766, 794, 801, 826, 839, 844, 854, 862, 864, 871, 874]}, "(0, 0, ζ)": {"ζ = 0": [0, 0, 0, 68, 73, 75, 75, 102, 102, 118, 123, 130, 130, 141, 143, 143, 145, 159, 159, 162, 162, 165, 165, 175, 180, 190, 190, 194, 199, 199, 216, 219, 229, 229, 237, 237, 253, 279, 280, 280, 291, 291, 303, 303, 313, 320, 320, 330, 350, 350, 358, 367, 369, 369, 428, 498, 498, 514, 522, 522, 538, 548, 548, 555, 555, 570, 574, 574, 583, 591, 591, 620, 727, 735, 735, 741, 744, 744, 773, 773, 794, 819, 831, 831, 842, 842, 852, 867, 867, 870], "ζ = 3/4*": [58, 63, 63, 65, 65, 76, 76, 79, 107, 115, 115, 125, 128, 128, 136, 142, 142, 148, 158, 167, 168, 168, 181, 181, 192, 198, 198, 205, 206, 206, 218, 218, 222, 222, 225, 234, 257, 258, 258, 283, 291, 291, 298, 298, 310, 334, 335, 335, 342, 354, 354, 368, 368, 375, 460, 460, 488, 522, 532, 532, 545, 545, 547, 558, 565, 565, 568, 575, 575, 587, 587, 611, 732, 734, 734, 746, 746, 750, 765, 765, 794, 815, 828, 828, 840, 857, 857, 868, 868, 869], "ζ = 3/2": [36, 60, 60, 77, 77, 86, 90, 109, 109, 118, 122, 122, 126, 130, 130, 149, 153, 153, 157, 157, 163, 163, 163, 166, 170, 192, 192, 207, 218, 224, 224, 234, 234, 240, 240, 249, 249, 253, 256, 259, 259, 288, 288, 301, 301, 302, 335, 345, 356, 356, 367, 370, 370, 373, 470, 470, 492, 513, 513, 541, 544, 544, 550, 550, 550, 557, 577, 577, 582, 596, 596, 605, 737, 737, 737, 747, 747, 759, 764, 770, 770, 794, 842, 842, 850, 850, 851, 862, 872, 872]}}, "density_of_states": {"bin_width_cm-1": 50, "percent_of_modes": [1, 7, 11, 11, 10, 8, 6, 5, 1, 3, 6, 9, 1, 0, 6, 5, 4, 5]}, "mean_frequency_cm-1": 392, "mean_frequency_by_element_cm-1": {"Cu": 220, "Ge": 297, "O": 482}, "debye_temperature_of_the_mean_frequency_K": 753, "widest_gap_cm-1": 107, "branch_groups": [{"branches": 54, "range_cm-1": [0, 375], "kinetic_energy_percent": {"O": 43, "Cu": 31, "Ge": 26}}, {"branches": 3, "range_cm-1": [428, 499], "kinetic_energy_percent": {"O": 90}}, {"branches": 15, "range_cm-1": [506, 620], "kinetic_energy_percent": {"O": 81, "Ge": 12}}, {"branches": 18, "range_cm-1": [727, 874], "kinetic_energy_percent": {"O": 89, "Ge": 10}}], "zero_point_energy_meV_per_atom": 73.0, "vibrational_free_energy_meV_per_atom": {"50 K": 73, "100 K": 71, "200 K": 61, "298 K": 44, "600 K": -42, "1000 K": -210}, "vibrational_entropy_J_per_K_mol_atoms": {"50 K": 1.6, "100 K": 5.4, "200 K": 13.2, "298 K": 19.7, "600 K": 34.1, "1000 K": 46.1}, "isochoric_heat_capacity_J_per_K_mol_atoms": {"50 K": 3.3, "100 K": 8.1, "200 K": 14.4, "298 K": 18.1, "600 K": 22.6, "1000 K": 24.0}, "isochoric_specific_heat_at_298_K_J_per_g_K": 0.493, "mean_on_site_force_constant_N_per_m": {"Cu": 247, "Ge": 578, "O": 281}, "rms_displacement_along_one_axis_at_298_K_Å": {"Cu": 0.089, "Ge": 0.083, "O": 0.109}, "rms_displacement_along_one_axis_at_0_K_Å": {"Cu": 0.042, "Ge": 0.037, "O": 0.06}, "rms_displacement_by_axis_at_298_K_Å": {"Cu": {"c": 0.081, "perpendicular to c": 0.093}, "Ge": {"c": 0.081, "perpendicular to c": 0.084}, "O": {"c": 0.099, "perpendicular to c": 0.114}}}, "measured": ["Measured on CuGeO3 (orthorhombic, Pmma): highest zone-centre phonon 880 cm⁻¹ (powder, 300 K, FT-Raman spectroscopy).", "Measured on CuGeO3 (Pmma): highest zone-centre phonon 879 cm⁻¹ (Raman scattering)."], "ground_state": {"method": "r²SCAN", "program": "dft", "energy_above_hull_meV_per_atom": 53, "magnetic_order": "antiferromagnetic"}, "notes_on_the_results": {"notes": ["The zone's boundary is listed only where a wave doubles the cell. The softest mode there has 37% of its kinetic energy on Ge, 34% on Cu and 29% on O, and moves the atoms mostly perpendicular to c.", "The forces are those of its calculated antiferromagnetic order at 0 K.", "The remaining notes are on the crystal's structure and ground state.", "Another structure of this formula, a measured one (COD 1539510) in space group Pmma, lies 17 meV per atom below the crystal.", "Without a U, the gap in r²SCAN of a compound with moments on an open d shell can be several times too narrow."]}, "run_times": {"this_property": ["r²SCAN single point, 138 runs (spin-polarised): from 51 s (60 atoms, 32 k-points) to 6.6 min (120 atoms, 16 k-points) on 16 vCPUs (AMD EPYC), summing to 6.8 h.", "PBEsol+U single point, 3 runs (60 atoms, spin-polarised): from 16 s (3×3×3 k-mesh) to 43 s (54 k-points) on 16 vCPUs (AMD EPYC), summing to 80 s.", "PBEsol+U search for the lowest filling of the orbitals (60 atoms, 4 k-points, spin-polarised, light settings): 31 s on 4 vCPUs (AMD EPYC).", "PBEsol+U relaxation (60 atoms, 3×3×3 k-mesh, spin-polarised, 6 steps): 29 s on 16 vCPUs (AMD EPYC).", "PBEsol+U single point with band energies, 2 runs (60 atoms, 54 k-points, spin-polarised): 35 s (bands at 3 k-points) and 79 s (bands at 28 k-points) on 16 vCPUs (AMD EPYC).", "PBEsol+U DFPT permittivity and Born charges with their ground state (60 atoms, 3×3×3 k-mesh, 4×4×4 k-mesh for the field's response in a reduced basis, spin-polarised): 42 min on 32 vCPUs (Intel Xeon).", "phonopy, phonon spectrum and thermal properties from given force constants (30 atoms): 8 s on 4 vCPUs (AMD EPYC).", "phonopy, phonon density of states from given force constants (30 atoms): 3 s on 4 vCPUs (AMD EPYC).", "phonopy, phonon dispersion from given force constants (30 atoms): 3 s on 4 vCPUs (AMD EPYC).", "Together these used 132 vCPU-hours."]}}